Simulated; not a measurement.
{"formula": "CuZnGaSe3", "space_group": "Cm", "property": "point defect", "of": {"defect": "Zn vacancy"}, "method": {"name": "r²SCAN supercell at one k-point, searched from several starting structures in PBEsol, corrected for its size, and set against HSE06's band edges", "program": "VASP 6.6.1, with our DFT code for the band edges and the permittivity, and pydefect 0.10.1 for the correction", "known_error": "This sort of defect wasn't checked systematically, but donors' levels deeper than 0.1 eV were 0.4 eV from measured ones on average, and anion vacancies' 0.6 eV; formation energies were 0.5 eV off for Schottky and Frenkel pairs, nearly all in halides, and a like calculation of neutral oxygen vacancies was 0.8 eV off."}, "notes": ["Charges from +2 to −2 were calculated, in a supercell of 48 atoms whose images lie 9.7 Å apart. There, at one mean-value k-point, away from Γ, VASP relaxed 26 defect structures with PBEsol, and then, with r²SCAN, the best at each charge that the defect held. A relaxation stops, often at its first step in the second functional, once it is predicted to gain under 4 meV more in the first or 8 meV in the second, and that gain is counted. One that runs out of steps may have up to 50 meV left. The size correction (after Kumagai and Oba) uses a static permittivity of 10.3 to 10.9 by axis, from our DFT code's perturbation theory with r²SCAN. That functional gives this crystal a direct gap of only 0.43 eV, so the permittivity is a rough one, from a coarse k-mesh that avoids the points of high symmetry.", "At a charge of 0 or above, the vacancy's holes can bond the anions around it in many ways. So further starting structures brought those anions together, or moved one towards the empty site. The most promising new structures, if any, were also relaxed in r²SCAN, and count where it finds them clearly lower. A still lower one isn't ruled out.", "The remaining notes are on the crystal's structure and ground state.", "r²SCAN puts Cu's and Ag's filled d levels too high, so such a compound's gap is typically 0.6 to 1.1 eV too narrow, and can close."], "caution": "Some of these results are doubtful; see the notes after them.", "values": {"host_band_gap_eV": 1.19, "stable_charges": [0, -1, -2], "further_charges_may_be_stable": true, "transition_levels": [{"charges": "0/-1", "above_valence_band_eV": null, "below_conduction_band_eV": null}, {"charges": "-1/-2", "above_valence_band_eV": 0.62, "below_conduction_band_eV": 0.57}], "formation_energy_with_fermi_level_at_valence_band_top_eV": {"0": null, "-1": 0.91, "-2": 1.54}, "formation_energy_with_fermi_level_in_mid_gap_eV": 0.32, "growth_for_these_energies": {"favours_the_defect": "most", "chemical_potentials_from_elements_at_0_K_eV": {"Zn": -1.64}, "in_equilibrium_with": ["the phases into which the crystal would decompose, in its place", "solid ZnSe from the Materials Project", "solid CuGaSe₂ from the Materials Project", "solid Cu₂GaSe₃ from OQMD", "solid ZnGa₂Se₄ from the Materials Project"]}, "opposite_growth": {"chemical_potentials_from_elements_at_0_K_eV": {"Zn": -0.81}, "in_equilibrium_with": ["the phases into which the crystal would decompose, in its place", "elemental Cu", "solid CuGaSe₂ from the Materials Project", "solid ZnGa₂Se₄ from the Materials Project"], "adds_to_formation_energy_eV": 0.83}, "unpaired_electrons": {"-1": 1, "-2": 0}}, "structure": {"cell": {"a": 13.153, "b": 3.971, "c": 5.63, "beta": 115.33}, "sites": [["Cu", "2a", 0, 0, 0], ["Zn", "2a", 0.3358, 0, 0.3422], ["Ga", "2a", 0.6635, 0, 0.6838], ["Se", "2a", 0.1636, 0, 0.4212], ["Se", "2a", 0.4996, 0, 0.763], ["Se", "2a", 0.8347, 0, 0.0857]], "relaxed_in": "r²SCAN", "starting_structure": "a calculated one from the Materials Project"}, "ground_state": {"method": "r²SCAN", "program": "our DFT code", "energy_above_hull_meV_per_atom": 15, "magnetic_order": "none"}, "notes_on_the_results": {"notes": ["Aligned by the mean electrostatic potential, HSE06's valence-band top lies 0.56 eV below r²SCAN's, and its conduction-band bottom 0.20 eV above r²SCAN's, whose gap is 0.43 eV with the supercell's settings. Unless it is said below, a deep level stays put while those edges move, so its depth changes by that edge's shift.", "The level (0/−1) isn't given: a further hole may well be held like the one before it, but this method can't show how deeply. It isn't known whether the defect can turn positive.", "At a charge of −2, its 4 nearest Se (at first 2.43 to 2.49 Å away) move about 0.15 Å inwards. At a charge of −1, with one unpaired electron and 54% of the atoms' spin on four Cu and one Se, its 4 nearest Se (at first 2.43 to 2.49 Å away) move about 0.15 Å inwards.", "These energies put the crystal 15 meV per atom above its competing phases of other formulas, which is within the functional's error, so it is taken as level with them, which narrows the chemical potentials' range or fixes them.", "The following capture's numbers are only for information, and aren't settled, since its level may in truth be shallow. At a charge of −2 the defect can capture a hole from the valence-band top, which frees 0.62 eV. The atoms then move, by 0.8 amu^½ Å in mass-weighted distance, and give 0.06 eV to phonons, so the emission peaks at 0.56 eV. Of that relaxation, 0.04 eV is the correction for the cell's size, mostly for the ions' polarisation beyond it. The motion and its forces are only those within the cell. They relax too little within the cell for the phonons' energy to be told from noise, but by a classical estimate the band is 0.13 eV wide at half its height at 300 K. As it came, that energy is 22 meV, for a Huang–Rhys factor of 2.8, which is only for information. The two states' parabolas cross 1.3 eV up, which is the classical barrier to capture without light. Any error in HSE06's gap passes into these energies.", "These further numbers aren't settled. By r²SCAN's own states, at +2, 0, −1 and −2, (0/−1) lies 0.94 eV inside the valence band. A carrier in a wide orbital is counted from its band edge there, and moves with it from r²SCAN to HSE06. The energy of a hole in a wide orbital depends on the cell. At its one k-point, the perfect crystal's highest filled level lies 0.43 eV below the valence-band top. At a charge of −1 the search for a trapped hole found one that is bound by 0.42 eV, but only 24% of it lies on its leading atom. The distortion that traps the hole costs 0.10 eV, so that its light would peak at 0.67 eV.", "With the Fermi level at the conduction-band bottom, Cu on Zn's site and a distant vacancy of Cu together cost 0.6 eV less, so there this vacancy may turn into such a pair.", "These numbers aren't settled, and are only for information. With the Fermi level at the valence-band top, the formation energy came out at 3.22 eV at a charge of +2 and 0.87 eV or less at 0. A bound isn't a run's energy, but that of the next charge with a weakly bound carrier added.", "With the Fermi level less than 0.42 eV below the conduction-band bottom its energy is below zero, so it would form until it had pushed the Fermi level back.", "The depth of the level (−1/−2) is nearly all the valence-band top's move to HSE06's and the size correction, so it may in truth be shallow."]}, "run_times": {"this_property": ["Our DFT code, r²SCAN single point (6 atoms, 64 k-points): 9 s on 4 vCPUs (AMD EPYC).", "Our DFT code, HSE06 single point with band energies (6 atoms, 135 k-points, bands at 3 k-points): 2.0 min on 16 vCPUs (AMD EPYC).", "Our DFT code, r²SCAN single point with band energies (6 atoms, 135 k-points, bands at 4 k-points): 13 s on 4 vCPUs (AMD EPYC).", "Our DFT code, r²SCAN DFPT permittivity and Born charges with their ground state (6 atoms, 72 k-points): 1.7 min on 16 vCPUs (AMD EPYC).", "Our DFT code, r²SCAN DFPT Γ-point phonons with their ground state (6 atoms, 72 k-points): 6.8 min on 16 vCPUs (AMD EPYC).", "pydefect, finite-size charge corrections, 29 runs: 2 to 4 s each on 4 vCPUs, summing to 69 s.", "Its runs, timed or not, include those on the perfect crystal, and any on an element, but not those behind its hull of competing phases."]}}